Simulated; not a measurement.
{"formula": "MgF2", "space_group": "P4_2/mnm", "property": "the electronic permittivity and Born charges in a chosen functional, on the same structure", "method": {"name": "the electrons' response, starting from the crystal as relaxed in r²SCAN", "program": "our DFT code", "settings": {"functional": "r2scan"}, "run_in": "r²SCAN", "as_run": ["Our DFT code calculated the response to a field by perturbation theory in r²SCAN, on the structure from r²SCAN."], "by_quantity": ["birefringence: r²SCAN, on the structure from r²SCAN, of the electrons alone, at long wavelengths; in size", "electronic permittivity: r²SCAN, on the structure from r²SCAN", "refractive index: r²SCAN, on the structure from r²SCAN, of the electrons alone, at long wavelengths"], "in_general": "Perturbation theory in the chosen functional, with no U, gives the electrons' response to a uniform field, with local fields and exchange and correlation. The structure and magnetic order stay the ground state's, so a difference between functionals is the electrons' alone. Against about 20 crystals' measurements, the mean permittivity in PBEsol was typically 10% high, in r²SCAN 4% high and in HSE06 2% off, more at narrow gaps. Our DFT code, or in a repeat VASP, gives the permittivity and the Born charges, and our own scripts impose the crystal's symmetry and the charges' sum rule, and take square roots for the indices."}, "notes": ["Our DFT code calculated the response to a field by perturbation theory in r²SCAN, on the structure from r²SCAN."], "values": {"electronic_permittivity_in_r²SCAN": 1.95, "refractive_index_in_r²SCAN": 1.397, "birefringence_in_r²SCAN": 0.012}, "structure": {"cell": {"a": 4.622, "c": 3.047}, "sites": [["Mg", "2a", 0, 0, 0], ["F", "4f", 0.3029, 0.3029, 0]], "relaxed_in": "r²SCAN", "starting_structure": "a measured one from the Crystallography Open Database"}, "notes_on_the_results": {"notes": ["Electronic permittivity ε∞, with the ions held: 1.94 in the plane of a and b and 1.97 along c, with a mean of 1.95. Well below the gap and above the vibrations, the mean gives a refractive index of 1.397, and the birefringence is 0.012, with the higher index for a field along c.", "Born charges in e, as means over directions: Mg +2.01, F −1.00 (principal values −1.19, −1.03 and −0.79)."]}, "run_times": {"this_calculation": ["Our DFT code, r²SCAN single point (6 atoms, 128 k-points): 2 s on 4 vCPUs (Intel Xeon).", "Our DFT code, r²SCAN DFPT permittivity and Born charges with their ground state (6 atoms, 128 k-points): 12 s on 4 vCPUs (Intel Xeon).", "Together these used 56 vCPU-seconds."]}}